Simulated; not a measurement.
{"formula": "CsPrHgSe3", "space_group": "Cmcm", "property": "phonon spectrum", "method": {"name": "harmonic phonons by finite displacements in r²SCAN+rVV10", "program": "Our DFT code for the forces and phonopy 4.13 for the interpolation, with our own scripts for the force constants and sums", "known_error": "In our tests of r²SCAN on insulators without moments, the highest optical frequency at Γ, without any longitudinal shift, was typically 1.3% from the measured one (91 crystals) and the entropy at 298 K 1.2% (62), with nine in ten within about 6 and 4%, but one soft polar mode was 30% too low."}, "notes": ["The force constants are from frozen waves at 6 distinct wavevectors, on a superlattice that is at least 8 Å across.", "The LO–TO splitting is from Born charges and ε∞ found by perturbation theory in our DFT code with r²SCAN.", "The optical frequencies at Γ are without the shift of the longitudinal modes.", "On a superlattice under 10 Å across the displacements may be off by 5% or more, since it has few of the long waves on which they rest.", "The sums over the modes are given whether or not the crystal survives to each temperature, and leave out anharmonicity and thermal expansion.", "The sums also lack the part of the 4f electrons that are held in the core.", "An instability between the calculated wavevectors could be missed, as could a weak one to a uniform strain.", "The Debye temperature is that of a Debye spectrum with the same mean frequency, and can lie far from the usual one, which rests on the sound waves.", "The dispersion's lines are in the reciprocal axes of the conventional cell, and run from Γ up to the wave that doubles the primitive cell. A point with * is interpolated, which is least sure for the lowest branches, and can make a real mode imaginary. At ζ = 0 the longitudinal modes have their shift for that direction. On a superlattice under 10 Å across, a low mode with * can be off by half or more, as one was in our test of HfVGe.", "Wavevectors q are in the reciprocal axes of the conventional cell. After ≡ comes the shortest equivalent one.", "Our tests of these vibrations against measurement had no crystal with a partly filled 4f shell in the core.", "The values leave out spin–orbit coupling.", "The remaining notes are on the crystal's structure and ground state.", "Pr is calculated as trivalent, with its 4f electrons held in the core, so their moment and levels are left out. Its PAW file is pslibrary's, regenerated with an added f projector that was set by agreement with VASP.", "The gap in r²SCAN+rVV10 is typically 20 to 30% too narrow, by our tests.", "With spin–orbit coupling a gap in r²SCAN+rVV10 is usually too narrow, so it needn't be nearer the real one than the gap without.", "The ground state's values with spin–orbit coupling are our DFT code's without it, plus the changes that VASP finds in r²SCAN, since our DFT code can't add it with our PAW files that hold 4f electrons in the core."], "caution": "The crystal's structure or ground state is in some doubt; see the notes after the results.", "structure": {"cell": {"a": 4.367, "b": 15.758, "c": 11.336}, "sites": [["Cs", "4c", 0, 0.2569, 0.25], ["Pr", "4a", 0, 0, 0], ["Hg", "4c", 0, 0.5458, 0.25], ["Se", "4c", 0, 0.9376, 0.25], ["Se", "8f", 0, 0.3733, 0.549]], "relaxed_in": "r²SCAN+rVV10", "starting_structure": "a measured one from the Crystallography Open Database"}, "values": {"has_imaginary_modes": false, "highest_frequency_cm-1": 195, "optical_frequencies_at_gamma_cm-1": [33, 34, 34, 43, 45, 46, 46, 52, 55, 56, 56, 69, 72, 74, 102, 113, 114, 116, 117, 124, 128, 128, 129, 139, 139, 151, 156, 160, 170, 172, 182, 185, 189], "highest_longitudinal_frequency_at_gamma_cm-1": 195, "frequencies_at_zone_boundary_cm-1": {"q = (1, 0, 0) ≡ (0, 1, 0)": [19, 25, 25, 35, 38, 38, 40, 41, 44, 45, 49, 51, 58, 58, 61, 73, 74, 107, 112, 114, 116, 117, 124, 128, 129, 129, 139, 142, 152, 154, 162, 168, 172, 182, 194, 194], "q = (0, 0, 1/2)": [19, 19, 24, 24, 36, 36, 43, 43, 49, 49, 54, 54, 54, 54, 72, 72, 85, 85, 113, 113, 116, 116, 128, 128, 132, 132, 146, 146, 154, 154, 172, 172, 182, 182, 192, 192], "q = (1, 0, 1/2) ≡ (0, 1, 1/2)": [26, 26, 32, 32, 40, 40, 43, 43, 49, 49, 50, 50, 53, 53, 61, 61, 90, 90, 113, 113, 116, 116, 129, 129, 133, 133, 144, 144, 155, 155, 167, 167, 178, 178, 194, 194], "q = (1/2, 1/2, 0)": [32, 36, 37, 39, 40, 49, 49, 51, 57, 57, 62, 63, 64, 65, 69, 93, 98, 99, 110, 121, 128, 129, 132, 133, 137, 137, 141, 147, 150, 156, 158, 167, 169, 172, 180, 189], "q = (1/2, 1/2, 1/2)": [33, 33, 40, 40, 45, 45, 51, 51, 55, 55, 63, 63, 65, 65, 85, 85, 96, 96, 114, 114, 128, 128, 132, 132, 138, 138, 148, 148, 150, 150, 165, 165, 169, 169, 186, 186]}, "dispersion_cm-1": {"(ζ, 0, 0)": {"ζ = 0": [0, 0, 0, 33, 34, 34, 44, 45, 46, 46, 52, 55, 56, 56, 69, 72, 74, 102, 113, 116, 117, 124, 128, 129, 129, 139, 139, 151, 156, 160, 170, 172, 178, 182, 185, 189], "ζ = 1/2*": [34, 36, 38, 38, 39, 48, 49, 51, 57, 57, 63, 64, 64, 66, 68, 93, 98, 99, 111, 121, 128, 129, 132, 133, 137, 137, 141, 147, 150, 156, 158, 167, 169, 172, 180, 189], "ζ = 1": [19, 25, 25, 35, 38, 38, 40, 41, 44, 45, 49, 51, 58, 58, 61, 73, 74, 107, 112, 114, 116, 117, 124, 128, 129, 129, 139, 142, 152, 154, 162, 168, 172, 182, 194, 194]}, "(0, ζ, 0)": {"ζ = 0": [0, 0, 0, 33, 34, 34, 43, 45, 46, 47, 52, 55, 55, 56, 69, 72, 85, 102, 113, 114, 116, 117, 124, 128, 129, 129, 139, 139, 151, 156, 166, 170, 172, 185, 189, 194], "ζ = 1/2*": [12, 16, 23, 30, 35, 36, 42, 42, 45, 46, 51, 53, 55, 59, 65, 73, 80, 105, 112, 114, 116, 117, 124, 128, 129, 129, 139, 140, 151, 156, 164, 169, 172, 183, 192, 194], "ζ = 1": [19, 25, 25, 35, 38, 38, 40, 41, 44, 45, 49, 51, 58, 58, 61, 73, 74, 107, 112, 114, 116, 117, 124, 128, 129, 129, 139, 142, 152, 154, 162, 168, 172, 182, 194, 194]}, "(0, 0, ζ)": {"ζ = 0": [0, 0, 0, 33, 34, 34, 43, 45, 46, 46, 52, 55, 56, 56, 69, 73, 74, 102, 113, 114, 116, 117, 128, 129, 129, 139, 139, 144, 156, 160, 170, 172, 182, 185, 185, 195], "ζ = 1/4*": [9, 13, 23, 28, 31, 39, 41, 43, 44, 50, 53, 55, 55, 56, 70, 73, 76, 97, 113, 114, 116, 117, 128, 128, 130, 136, 141, 149, 153, 158, 172, 172, 180, 184, 189, 194], "ζ = 1/2": [19, 19, 24, 24, 36, 36, 43, 43, 49, 49, 54, 54, 54, 54, 72, 72, 85, 85, 113, 113, 116, 116, 128, 128, 132, 132, 146, 146, 154, 154, 172, 172, 182, 182, 192, 192]}}, "density_of_states": {"bin_width_cm-1": 10, "percent_of_modes": [0, 1, 3, 9, 9, 10, 8, 3, 2, 4, 1, 7, 8, 8, 5, 5, 5, 5, 5, 1]}, "mean_frequency_cm-1": 101, "mean_frequency_by_element_cm-1": {"Cs": 55, "Pr": 100, "Hg": 65, "Se": 129}, "debye_temperature_of_the_mean_frequency_K": 194, "widest_gap_cm-1": 0, "zero_point_energy_meV_per_atom": 18.8, "vibrational_free_energy_meV_per_atom": {"50 K": 17, "100 K": 8, "200 K": -23, "298 K": -66, "600 K": -244, "1000 K": -539}, "vibrational_entropy_J_per_K_mol_atoms": {"50 K": 10.0, "100 K": 22.0, "200 K": 37.5, "298 K": 47.1, "600 K": 64.3, "1000 K": 77.0}, "isochoric_heat_capacity_J_per_K_mol_atoms": {"50 K": 13.5, "100 K": 20.4, "200 K": 23.6, "298 K": 24.3, "600 K": 24.8, "1000 K": 24.9}, "isochoric_specific_heat_at_298_K_J_per_g_K": 0.205, "mean_on_site_force_constant_N_per_m": {"Cs": 26, "Pr": 100, "Hg": 78, "Se": 86}, "rms_displacement_along_one_axis_at_298_K_Å": {"Cs": 0.158, "Pr": 0.112, "Hg": 0.144, "Se": 0.115}, "rms_displacement_along_one_axis_at_0_K_Å": {"Cs": 0.051, "Pr": 0.04, "Hg": 0.043, "Se": 0.045}, "rms_displacement_by_axis_at_298_K_Å": {"Cs": {"a": 0.144, "b": 0.135, "c": 0.191}, "Pr": {"a": 0.096, "b": 0.133, "c": 0.101}, "Hg": {"a": 0.146, "b": 0.167, "c": 0.113}, "Se": {"a": 0.111, "b": 0.123, "c": 0.113}}}, "ground_state": {"method": "r²SCAN+rVV10", "program": "our DFT code", "energy_above_hull_meV_per_atom": 0, "magnetic_order_without_4f_moments": "none"}, "notes_on_the_results": {"notes": ["The zone's boundary is listed only where a wave doubles the cell. The softest mode there has 37% of its kinetic energy on Se, 33% on Hg and 27% on Pr, and moves the atoms mostly along c.", "The spectrum has no gap wider than 6 cm⁻¹.", "The remaining notes are on the crystal's structure and ground state.", "The ground state's band edges weren't searched for again with spin–orbit coupling, so its gap with that may be too wide."]}, "run_times": {"this_property": ["Our DFT code, r²SCAN+rVV10 single point (12 atoms, 80 k-points): 30 s on 4 vCPUs (AMD EPYC).", "Our DFT code, r²SCAN+rVV10 single point, 55 runs: from 12 s (12 atoms, 80 k-points) to 58 s (24 atoms, 40 k-points) on 16 vCPUs (AMD EPYC), summing to 30 min.", "Our DFT code, r²SCAN DFPT permittivity and Born charges with their ground state (12 atoms, 48 k-points, 256-point k-mesh for the field's response in a reduced basis): 6.3 min on 16 vCPUs (AMD EPYC).", "phonopy, phonon spectrum and thermal properties from given force constants (12 atoms): 3 s on 4 vCPUs (AMD EPYC).", "phonopy, phonon density of states from given force constants (12 atoms): 2 s on 4 vCPUs (AMD EPYC).", "phonopy, phonon dispersion from given force constants (12 atoms): 2 s on 4 vCPUs (AMD EPYC).", "Together these used 9.6 vCPU-hours."]}}